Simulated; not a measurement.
{"formula": "Bi2Te3", "space_group": "R-3m", "property": "the optical frequencies, with the atoms that move in each", "method": {"name": "lattice dynamics at Γ, starting from the crystal as relaxed in vdW-DF3-opt2", "program": "VASP 6.6.1", "run_in": "vdW-DF3-opt2", "as_run": ["VASP calculated the vibrations at Γ from displacements in vdW-DF3-opt2, for the relaxed crystal."], "in_general": "The harmonic frequencies at the zone centre of the primitive cell are calculated in the ground state's own method and magnetic order, for a metal or an insulator. They leave out the longitudinal shift, anharmonicity and the rest of the zone, so they can't show that a crystal is stable. Against 15 or more crystals' measurements, r²SCAN's and HSE06's highest frequency was typically 2 or 3% off, more if soft. Our DFT code gives the force constants, or VASP the forces on displaced atoms, from which our own scripts take them. The scripts impose the crystal's symmetry and the acoustic sum rule, and find the modes."}, "notes": ["VASP calculated the vibrations at Γ from displacements in vdW-DF3-opt2, for the relaxed crystal."], "structure": {"cell": {"a": 4.417, "c": 31.01}, "sites": [["Bi", "6c", 0, 0, 0.3992], ["Te", "3a", 0, 0, 0], ["Te", "6c", 0, 0, 0.2117]], "relaxed_in": "vdW-DF3-opt2", "starting_structure": "a measured one from the Crystallography Open Database"}, "values": {"lowest_optical_vibration_at_Γ_in_cm⁻¹": 39, "highest_vibration_at_Γ_without_the_longitudinal_shift_in_cm⁻¹": 138}, "notes_on_the_results": {"notes": ["Optical vibrations at Γ in cm⁻¹, each with the element that has the largest share of its kinetic energy: 39 (×2, 71% Bi), 58 (53% Bi), 65 (×2, 57% Te), 98 (×2, 95% Te), 103 (93% Te), 108 (×2, 71% Te), 128 (59% Te), 138 (53% Te). In a polar crystal these are the transverse frequencies.", "Each element's frequency in cm⁻¹, if one of its atoms moved in every primitive cell, all in step, with the other atoms held, as a root mean square over sites and directions: Bi 72 and Te 89. The root mean square of all the frequencies at Γ, with the three acoustic ones as zero, is 83 cm⁻¹."]}, "run_times": {"this_calculation": ["VASP, vdW-DF3-opt2 forces in one displaced cell for Γ phonons, 10 runs (5 atoms): from 79 s (338 k-points) to 4.3 min (968 k-points) on 16 vCPUs, summing to 30 min."]}}